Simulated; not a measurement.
{"formula": "LiBaAuS2", "space_group": "P2/c", "property": "Bader charges", "method": {"name": "r²SCAN+rVV10, with Bader's analysis of the density", "program": "our DFT code", "known_error": "In our tests on over 100 crystals, our DFT code's and VASP's mean charges of an element differed by 0.01 e in the median, and by about 0.3 e at most, in perchlorates, where our DFT code's match a calculation with all the electrons."}, "notes": ["A Bader charge is not an oxidation state: in a salt it's usually smaller, and in an alloy it also counts how the atoms share the space.", "Our own script averages the atoms' charges, and gives any maximum of the density on a bond between two like atoms of a non-metal or metalloid to those atoms.", "The values leave out spin–orbit coupling.", "The remaining notes are on the crystal's structure and ground state.", "The gap in r²SCAN+rVV10 is typically 20 to 30% too narrow, by our tests."], "values": {"mean_charges_e": {"Li": 0.9, "Ba": 1.48, "Au": -0.12, "S": -1.13}, "mean_basin_volumes_Å3": {"Li": 3.9, "Ba": 26.6, "Au": 28.8, "S": 30.8}}, "structure": {"cell": {"a": 6.864, "b": 4.965, "c": 7.292, "beta": 103.26}, "sites": [["Li", "2e", 0, 0.4773, 0.25], ["Ba", "2f", 0.5, 0.8039, 0.25], ["Au", "2a", 0, 0, 0], ["S", "4g", 0.2503, 0.3177, 0.0478]], "relaxed_in": "r²SCAN+rVV10", "starting_structure": "a calculated one from the Alexandria database"}, "ground_state": {"method": "r²SCAN+rVV10", "program": "our DFT code", "energy_above_hull_meV_per_atom": 35, "magnetic_order": "none"}, "run_times": {"this_property": ["Our DFT code, r²SCAN+rVV10 single point with Bader charges (10 atoms, 150 k-points): 46 s on 4 vCPUs (Intel Xeon)."]}}